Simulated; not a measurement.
{"formula": "CaPt2Ge2", "space_group": "P4/nmm", "property": "Bader charges", "method": {"name": "r²SCAN, with Bader's analysis of the density", "program": "our DFT code", "known_error": "In our tests on over 100 crystals, our DFT code's and VASP's mean charges of an element differed by 0.01 e in the median, and by about 0.3 e at most, in perchlorates, where our DFT code's match a calculation with all the electrons."}, "notes": ["Sites are numbered by element in the order of the structure's list, and are given only where an element's atoms differ by 0.05 e or more.", "A Bader charge is not an oxidation state: in a salt it's usually smaller, and in an alloy it also counts how the atoms share the space.", "Our own script averages the atoms' charges, and gives any maximum of the density on a bond between two like atoms of a non-metal or metalloid to those atoms.", "Electrons between the atoms, as in an electride, count as an atom's unless the density has a maximum there.", "The values leave out spin–orbit coupling."], "structure": {"origin_choice": 2, "cell": {"a": 4.302, "c": 10.151}, "sites": [["Ca", "2c", 0.25, 0.25, 0.2521], ["Pt", "2a", 0.75, 0.25, 0], ["Pt", "2c", 0.25, 0.25, 0.6274], ["Ge", "2b", 0.75, 0.25, 0.5], ["Ge", "2c", 0.25, 0.25, 0.8699]], "relaxed_in": "r²SCAN", "starting_structure": "a calculated one from the Materials Project"}, "values": {"mean_charges_e": {"Ca": 1.46, "Pt": -1.09, "Ge": 0.36}, "charges_of_unlike_sites_e": {"Pt1": -0.86, "Pt2": -1.31}, "mean_basin_volumes_Å3": {"Ca": 13.6, "Pt": 24.1, "Ge": 16.1}}, "ground_state": {"method": "r²SCAN", "program": "our DFT code", "energy_above_hull_meV_per_atom": 15, "magnetic_order": "none"}, "notes_on_the_results": {"notes": ["The remaining notes are on the crystal's structure and ground state.", "The crystal's relaxation began in space group P2_1 with 10 atoms in the primitive cell, and ended within 0.03 Å of the higher symmetry of space group P4/nmm.", "The crystal lies 15 meV per atom above another structure of this formula, one from OQMD in space group P2_1/c."]}, "run_times": {"this_property": ["Our DFT code, r²SCAN single point with Bader charges (10 atoms, 486 k-points): 19 s on 4 vCPUs (AMD EPYC)."]}}